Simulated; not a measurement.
{"formula": "C12H12CoN10O2", "space_group": "P2_1/c", "property": "effective masses", "method": {"name": "r²SCAN+rVV10 without spin–orbit coupling or phonons, as the bare bands' conductivity masses, averaged over each edge's carriers at 300 K", "program": "The DFT code and BoltzTraP2 26.3.1"}, "notes": ["A carrier's mass is the harmonic mean over directions.", "The distance to the next band is the least at one k-point, among the states within 0.1 eV of the edge.", "The moments are held in their order, which a real crystal may have lost at 300 K. Another order, even of nearly the same energy, can halve or double a heavy mass.", "Values are capped at 50 mₑ. A heavier mass is only rough, and the interpolation's noise can make it far too light.", "Coordinates of k are in the reciprocal axes of the conventional cell.", "The remaining notes are on the crystal's structure and ground state.", "Without a U, the gap in r²SCAN+rVV10 of a compound with moments on an open d shell can be several times too narrow.", "r²SCAN+rVV10 can choose the wrong magnetic order, or give one to a crystal that really has none."], "caution": "Some of these results are doubtful; see the notes after them.", "structure": {"cell": {"a": 7.903, "b": 12.684, "c": 7.132, "beta": 98.76}, "sites": [["Co", "2a", 0, 0, 0], ["C", "4e", 0.0766, 0.22, 0.9535], ["C", "4e", 0.2208, 0.169, 0.8874], ["C", "4e", 0.3275, 0.0075, 0.8129], ["C", "4e", 0.3573, 0.2224, 0.8292], ["C", "4e", 0.4658, 0.055, 0.7478], ["C", "4e", 0.4822, 0.1641, 0.7586], ["O", "4e", 0.1446, 0.0105, 0.2729], ["N", "4e", 0.0421, 0.1778, 0.4651], ["N", "4e", 0.0484, 0.6619, 0.4908], ["N", "4e", 0.1083, 0.6742, 0.9708], ["N", "4e", 0.1627, 0.7301, 0.4436], ["N", "4e", 0.2079, 0.063, 0.8827], ["H", "4e", 0.1102, 0.0698, 0.3505], ["H", "4e", 0.1412, 0.5542, 0.8495], ["H", "4e", 0.3109, 0.5775, 0.3115], ["H", "4e", 0.3627, 0.1923, 0.3376], ["H", "4e", 0.4094, 0.7031, 0.7883], ["H", "4e", 0.4378, 0.5074, 0.8046]], "relaxed_in": "r²SCAN+rVV10", "starting_structure": "a measured one from the Crystallography Open Database"}, "values": {"electron_mass_mₑ": "over 50", "electron_masses_by_direction_mₑ": {"at 4° from a": "over 50", "at 4° from the normal to the ab plane": "over 50", "along b": "over 50"}, "electron_density_of_states_mass_mₑ": 18, "effective_density_of_conduction_states_at_300_K_per_cm3": 1.9e+21, "conduction_bottom_at": "zone-boundary point k = (0, 0.5, 0.5)", "distance_to_the_next_conduction_band_of_its_spin_eV": 0.34, "hole_mass_mₑ": "over 50", "hole_masses_by_direction_mₑ": {"along b": "over 50", "at 15° from a": "over 50", "at 15° from the normal to the ab plane": "over 50"}, "hole_density_of_states_mass_mₑ": 14, "effective_density_of_valence_states_at_300_K_per_cm3": 1.3e+21, "valence_top_at": "zone-boundary point k = (0.5, 0, 0)", "distance_to_the_next_valence_band_of_its_spin_eV": 0.08}, "ground_state": {"method": "r²SCAN+rVV10", "program": "dft", "energy_above_hull_meV_per_atom": 220, "magnetic_order": "antiferromagnetic", "kind_of_order_is_decided_in_this_method": false}, "notes_on_the_results": {"notes": ["Electrons, whose edge lies at the zone-boundary point k = (0, 0.5, 0.5): 96 mₑ at 4° from a, 1500 at 4° from the normal to the ab plane and 1600 along b, with a harmonic mean of 260. Their density-of-states mass, with all bands and valleys, is 17.7 mₑ. At the edge's own wavevector, the next band of its spin lies 0.39 eV higher. Among the states within 0.1 eV of the edge, that vertical distance falls to about 0.34 eV.", "Holes, whose edge lies at the zone-boundary point k = (0.5, 0, 0): 52 mₑ along b, 69 at 15° from a and 120 at 15° from the normal to the ab plane, with a harmonic mean of 71. Their density-of-states mass, with all bands and valleys, is 14.0 mₑ. At the edge's own wavevector, the next band of its spin lies 0.13 eV lower. Among the states within 0.1 eV of the edge, that vertical distance falls to about 0.08 eV.", "HSE06 puts the conduction bottom near k = (0, 0, 0.33), so the electrons' masses may differ from these.", "HSE06 puts the valence top at Γ, so the holes' masses may differ from these.", "The gap of these bands, 1.83 eV, is well under HSE06's, 3.85, but HSE06 can overstate the gaps of such compounds, so either may be the nearer.", "The remaining notes are on the crystal's structure and ground state.", "The magnetic order is undecided, since the lowest states are too close to rank with confidence. The spins lie 7.1 Å or more apart and hardly couple, so they would be paramagnetic at all but the lowest temperatures."], "on_the_method": {"known_error": "We have no test on magnets or on crystals of molecules or on bands as narrow as its electrons' and holes', whose masses depend strongly on the functional, and whose real carriers often hop as small polarons."}}, "run_times": {"this_property": ["r²SCAN+rVV10 single point with band energies, 5 runs (74 atoms, 60 k-points, spin-polarised): from 36 s (bands at 40 k-points) to 4.5 min (bands at 320 k-points) on 16 vCPUs, summing to 10 min.", "BoltzTraP2, band interpolation and Boltzmann transport (74 atoms, 12 bands, 46 irreducible k-points): 5 s on 4 vCPUs (AMD EPYC).", "Together these used 2.8 vCPU-hours."]}}